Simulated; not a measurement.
{"reaction": "[Ga(H₂O)₆]³⁺ + C₆H₁₂NO₄⁻ ⇌ [Ga(C₆H₁₂NO₄)(H₂O)₂]²⁺ + 4 H₂O", "what": "Binding of C₆H₁₂NO₄⁻, to give Ga(III) with 1 × bicinate, at a net charge of +2", "ligand": {"name": "bicinate", "as_a_neutral_molecule": "C₆H₁₃NO₄", "SMILES_without_its_movable_protons,_and_with_its_donors_numbered": "[N:1](CC[O-:4])(CC[O-:5])CC([O-:2])=[O:3]"}, "about": "An equilibrium in water at 25 °C and infinite dilution, of the sort that decides what wet etches, cleans and polishes dissolve and keep in solution. A complex here has one central atom, and is given in its lowest form found, with whatever number of bound waters that has. Ions and ligands are crossed to fill series, so many of these species would really precipitate, polymerise or react further, or form too slowly to be seen, and none of that is considered.", "series": ["Binding of C₆H₁₂NO₄⁻, to give M(III) with 1 × bicinate, at a net charge of +2", "Binding of L, with a charge of −1, to give Ga(III) with 1 × L, at a net charge of +2", "Binding of C₆H₁₂NO₄⁻, to give Ga(III) with n × bicinate, at a net charge of +3 − n"], "method": {"solvent": "There are two models of the water, both inside a continuum. The fuller one gives each solute 12 explicit outer waters, beyond any that are bound to its centre. The other has no outer waters. The continuum has no hydrogen bonds, and hydrates small or highly charged ions too weakly, so without outer waters a reaction that neutralises charge is often too favourable by many powers of ten.", "structures": "The learned potential OrbMol-v2, with a cheap continuum and corrections from DFT, searched the number of bound waters, the donors, the protons' places, the shape and the conformation. The lowest forms were then relaxed in B3LYP-D4 by PySCF, in C-PCM water with SMD's radii, with def2-SVP on H to F, def2-TZVP on heavier atoms (less the main groups' f functions), and diffuse functions on N, chalcogens and halogens. They were ranked by their free energy in ωB97M-V, the main method, less 8 kJ/mol for each bound water, which is our estimate of its gain from outer waters. The lowest was given outer waters, as were any close second and any likely form with one or two more bound waters, which may last only among outer ones. The lowest of those was then taken, by that method and the potential's vibrations, or by DFT's own where those were in doubt. It's used in every method. The model with no outer waters uses the form from which that cluster was begun, which needn't be its own lowest. Except under its clusters, a species is described below as it is with no outer waters.", "outer_waters": "The learned potential searched about 250 arrangements of the outer waters on that form, and B3LYP-D4 relaxed the whole of the likeliest cluster in which the solute keeps its protons and ligands. Its vibrations are from one-sided differences of DFT's forces, less the potential's estimate of their anharmonic error. A solute X has the chemical potential of X(H₂O)₁₂, less that of (H₂O)₁₂ at a twelfth of the liquid's concentration. One minimum so stands for the liquid's many arrangements. Bound waters may come off as it relaxes, which leaves more than 12 outer ones, and those further ones are subtracted at water's own chemical potential. The solute's conformation isn't searched again among the waters, so it may keep an inner hydrogen bond that they would really open. A free ligand, or an ion with only water's ligands, usually has the mean of two or three independent searches. Any CCSD(T) value with outer waters is ωB97M-V's, plus what CCSD(T) changes in the reaction without them, in which each proton is for this counted as H₃O⁺ less H₂O. There is none if a species has another form among the waters.", "free_energies": "All methods share the terms for nuclear motion: a rigid rotor with B3LYP-D4's unscaled harmonic vibrations, from differences of its forces, with Grimme's free-rotor entropy for modes under about 100 cm⁻¹. Small imaginary wavenumbers, which waters' nearly free turns often give, count as real. The terms include the spin's multiplicity and the symmetry number, which for a complex and its clusters is that of its donors on the nearest ideal polyhedron, halved if it's chiral and its ligand isn't. A linear complex has the whole molecule's, if that is larger. Other forms, conformers and orbital degeneracy aren't counted. Solutes are at 1 mol/L, and water is the pure liquid.", "energies": "Final energies are single points by PySCF, in the def2-TZVPD basis with density fitting, in SMD's continuum of water at 25 °C, with SMD18's radii for Br and I and at least 2 Å for each metal. Elements past Kr have def2's scalar-relativistic core potentials, and there is no other relativity, no spin–orbit coupling and no counterpoise correction. The second continuum is C-PCM, with 1.2 times the van der Waals radii (1.32 Å for H, and at least 2.4 Å for metals) and no surface tensions. The values in a vacuum are on the same structures. There most ions with two or more negative charges don't bind their last electrons, which only the basis holds in.", "water": "With outer waters, a water molecule's chemical potential is the step from (H₂O)₁₂ to (H₂O)₁₃, by the means of about 16 searches of each. Without them, it's that of one molecule in the continuum, at 55.34 mol/L.", "properties": "Charges, spins and Wiberg's bond orders are of ωB97M-V's orbitals in SMD, in intrinsic atomic orbitals that are built on the free atoms' Hartree–Fock orbitals. The frontier levels are that calculation's too, where the lowest empty one is often a diffuse state, and the dipole is about the centre of mass.", "tests": "Of 464 species that were searched again with twice the starts, 13 came out over 14 kJ/mol lower with outer waters, which is 2.5 powers of ten in a constant, and 13 as much higher. The largest fall was 25 kJ/mol. Of 925 searches of outer waters on ions that had several, 1 ended over 25 kJ/mol above their middle one, or the lower of two. Such a stray is left out, but wouldn't be noticed in a complex with a ligand, which nearly always has only one. In 189 reactions with no outer waters, ωB97M-V/def2-QZVPPD was 2.9 kJ/mol from the main method on average (4.2% of their free energies' mean size). In 189 reactions with no outer waters, ωB97M-V by Psi4 was 0.9 kJ/mol from the main method on average (1.3% of their free energies' mean size).", "runs": "The runs below include those on rival forms, whose warnings needn't apply to the forms that are used."}, "results": [{"model": "with 12 outer waters", "equation": "[Ga(H₂O)₆]³⁺ + C₆H₁₂NO₄⁻ ⇌ [Ga(C₆H₁₂NO₄)(H₂O)₂]²⁺ + 4 H₂O", "known_error": "Against 553 binding constants that were measured, or follow from measured constants, ωB97M-V's values with 12 outer waters were 2.5 powers of ten off on average (50% of their mean size), with a mean error of +1.8. The other methods' average misses were: PBE0-D3(BJ) 3.3, r²SCAN-D4 2.9, CCSD(T) 2.5 (on 131). Between like-charged cases that differ only in the ion or the ligand, the 2741 changes were off by 67% of their measured mean size, and 92% of the 1754 of a power of ten or more had the right sign. Within one oxidation state, the 2708 changes were off by 67% of their measured mean size, and 92% of the 1736 of a power of ten or more had the right sign. The check of ωB97M-V, whose marks were 2 powers of ten, 50% and 85%, was missed. For the 80 with a ligand that we class, like this one, as binding by three or more donors, the mean error was +6.2, with a standard deviation of 4.0. For the 51 with this case's charges, the mean error was +0.3, with a standard deviation of 2.1. For the 7 with this ion, the mean error was +3.3, with a standard deviation of 3.2. Too few have this ligand to give an error for those.", "scatter": "Independent searches of one solute's outer waters scatter by about 6 kJ/mol, which here is a standard deviation of about 1.3 in the value.", "log₁₀ K of binding": {"ωB97M-V": 11.7, "PBE0-D3(BJ)": 14.1, "r²SCAN-D4": 12.2}, "agreement": "The 3 methods agree in sign, and span 2.4, or 21% of ωB97M-V's value. They share the structures and the model of the water, whose errors aren't in that spread."}, {"model": "with no outer waters", "equation": "[Ga(H₂O)₆]³⁺ + C₆H₁₂NO₄⁻ ⇌ [Ga(C₆H₁₂NO₄)(H₂O)₂]²⁺ + 4 H₂O", "known_error": "Against 553 binding constants that were measured, or follow from measured constants, ωB97M-V's values with no outer waters were 9.3 powers of ten off on average (185% of their mean size), with a mean error of +9.3. The other methods' average misses were: PBE0-D3(BJ) 10.0, r²SCAN-D4 10.1, LC-ωPBE-D3(BJ) 10.4, CCSD(T) 9.1 (on 188). Between like-charged cases that differ only in the ion or the ligand, the 2741 changes were off by 121% of their measured mean size, and 93% of the 1754 of a power of ten or more had the right sign. Within one oxidation state, the 2708 changes were off by 120% of their measured mean size, and 93% of the 1736 of a power of ten or more had the right sign. The check of ωB97M-V, whose marks were 2 powers of ten, 50% and 85%, was missed. For the 80 with a ligand that we class, like this one, as binding by three or more donors, the mean error was +16.8, with a standard deviation of 9.9. For the 51 with this case's charges, the mean error was +10.5, with a standard deviation of 5.4. For the 7 with this ion, the mean error was +16.2, with a standard deviation of 8.6. Too few have this ligand to give an error for those.", "log₁₀ K of binding": {"ωB97M-V": 25.0, "PBE0-D3(BJ)": 24.7, "r²SCAN-D4": 23.1, "LC-ωPBE-D3(BJ)": 27.5}, "agreement": "The 4 methods agree in sign, and span 4.4, or 18% of ωB97M-V's value. They share the structures and the model of the water, whose errors aren't in that spread.", "in_another_continuum": {"ωB97M-V in C-PCM": 32.3}}], "free_energy's_parts_kJ_per_mol": {"ωB97M-V energy in a vacuum": -1275.0, "ωB97M-V SMD solvation": 1199.7, "B3LYP-D4 nuclear motion, with spin and symmetry": -67.7, "total with no outer waters": -143.0, "ωB97M-V change to the model with outer waters": 76.1, "total with 12 outer waters": -66.9}, "species": [{"species": "[Ga(H₂O)₆]³⁺", "spin": "singlet", "coordination_number": 6, "shape": "octahedral", "bonds_to_the_centre": [{"donor": "H₂O", "B3LYP-D4_lengths_Å": [1.991, 1.992, 1.993, 1.997, 1.997, 1.997], "ωB97M-V_bond_orders": [0.4, 0.4, 0.4, 0.41, 0.41, 0.41]}], "ωB97M-V_charges_e": {"Ga": 1.45, "H₂O, on average": 0.26}, "most_positive_proton": {"on": "O", "ωB97M-V_charge_e": 0.459, "B3LYP-D4_bond_length_Å": 0.974}, "ωB97M-V_levels_eV": {"highest filled": -13.334, "lowest empty": 0.024}, "ωB97M-V_dipole_D": 5.44, "ωB97M-V_SMD_solvation_energy_kJ_per_mol": -2002.0, "B3LYP-D4_zero_point_energy_kJ_per_mol": 399.4, "symmetry_number": 24, "searched": {"relaxations by the learned potential": 264, "constitutions ranked by DFT": 7, "forms that DFT began to relax": 4}, "its_clusters_with_outer_waters": [{"hydrogen_bonds_given_to_the_outer_waters": 12, "hydrogen_bonds_taken_from_them": 1, "ωB97M-V_charge_on_them_e": 1.03, "B3LYP-D4_bonds_to_the_centre_Å": {"H₂O": [1.981, 1.985, 1.989, 1.994, 2.031, 2.034]}, "ωB97M-V_chemical_potential_less_that_with_no_outer_waters_kJ_per_mol": -91.6}, {"hydrogen_bonds_given_to_the_outer_waters": 12, "hydrogen_bonds_taken_from_them": 2, "ωB97M-V_charge_on_them_e": 1.04, "B3LYP-D4_bonds_to_the_centre_Å": {"H₂O": [1.981, 1.982, 1.991, 1.997, 2.013, 2.026]}, "ωB97M-V_chemical_potential_less_that_with_no_outer_waters_kJ_per_mol": -92.7}, {"hydrogen_bonds_given_to_the_outer_waters": 12, "hydrogen_bonds_taken_from_them": 1, "ωB97M-V_charge_on_them_e": 1.04, "B3LYP-D4_bonds_to_the_centre_Å": {"H₂O": [1.988, 1.988, 1.991, 1.993, 2.008, 2.031]}, "ωB97M-V_chemical_potential_less_that_with_no_outer_waters_kJ_per_mol": -103.5}]}, {"species": "C₆H₁₂NO₄⁻", "spin": "singlet", "the_ligands'_movable_protons_are_on": {"alcohol O": 2}, "most_positive_proton": {"on": "O", "ωB97M-V_charge_e": 0.372, "B3LYP-D4_bond_length_Å": 0.985}, "ωB97M-V_most_negative_donor's_charge_e": -0.76, "ωB97M-V_levels_eV": {"highest filled": -7.805, "lowest empty": 1.123}, "ωB97M-V_dipole_D": 12.23, "ωB97M-V_SMD_solvation_energy_kJ_per_mol": -266.5, "B3LYP-D4_zero_point_energy_kJ_per_mol": 498.7, "symmetry_number": 1, "searched": {"relaxations by the learned potential": 440, "constitutions ranked by DFT": 7, "forms that DFT began to relax": 13}, "its_clusters_with_outer_waters": [{"hydrogen_bonds_given_to_the_outer_waters": 0, "hydrogen_bonds_taken_from_them": 7, "ωB97M-V_charge_on_them_e": -0.53, "ωB97M-V_chemical_potential_less_that_with_no_outer_waters_kJ_per_mol": -14.4}, {"hydrogen_bonds_given_to_the_outer_waters": 0, "hydrogen_bonds_taken_from_them": 7, "ωB97M-V_charge_on_them_e": -0.47, "ωB97M-V_chemical_potential_less_that_with_no_outer_waters_kJ_per_mol": -15.6}, {"hydrogen_bonds_given_to_the_outer_waters": 0, "hydrogen_bonds_taken_from_them": 7, "ωB97M-V_charge_on_them_e": -0.48, "ωB97M-V_chemical_potential_less_that_with_no_outer_waters_kJ_per_mol": -11.0}]}, {"species": "[Ga(C₆H₁₂NO₄)(H₂O)₂]²⁺", "spin": "singlet", "coordination_number": 6, "shape": "octahedral", "opposite_each_other": ["H₂O and amine N of C₆H₁₂NO₄", "H₂O and carboxyl O of C₆H₁₂NO₄", "alcohol OH of C₆H₁₂NO₄ and alcohol OH of C₆H₁₂NO₄"], "bonds_to_the_centre": [{"donor": "carboxyl O of C₆H₁₂NO₄", "B3LYP-D4_lengths_Å": [1.927], "ωB97M-V_bond_orders": [0.49]}, {"donor": "alcohol OH of C₆H₁₂NO₄", "B3LYP-D4_lengths_Å": [2.04, 2.041], "ωB97M-V_bond_orders": [0.36, 0.36]}, {"donor": "amine N of C₆H₁₂NO₄", "B3LYP-D4_lengths_Å": [2.08], "ωB97M-V_bond_orders": [0.39]}, {"donor": "H₂O", "B3LYP-D4_lengths_Å": [1.977, 2.021], "ωB97M-V_bond_orders": [0.43, 0.38]}], "ωB97M-V_charges_e": {"Ga": 1.31, "C₆H₁₂NO₄": 0.17, "H₂O, on average": 0.26}, "the_ligands'_movable_protons_are_on": {"alcohol O, bound to the centre": 2}, "most_positive_proton": {"on": "O", "ωB97M-V_charge_e": 0.46, "B3LYP-D4_bond_length_Å": 0.974}, "ωB97M-V_levels_eV": {"highest filled": -10.52, "lowest empty": 0.364}, "ωB97M-V_dipole_D": 16.55, "ωB97M-V_SMD_solvation_energy_kJ_per_mol": -945.6, "B3LYP-D4_zero_point_energy_kJ_per_mol": 648.1, "symmetry_number": 1, "searched": {"relaxations by the learned potential": 264, "constitutions ranked by DFT": 32, "forms that DFT began to relax": 9}, "other_forms": [{"form": "[Ga(C₆H₁₂NO₄)(H₂O)₃]²⁺", "spin": "singlet", "shape": "octahedral", "donors": {"amine N of C₆H₁₂NO₄": 1, "alcohol OH of C₆H₁₂NO₄": 1, "carboxyl O of C₆H₁₂NO₄": 1, "H₂O": 3}, "the_ligands'_movable_protons_are_on": {"alcohol O": 1, "alcohol O, bound to the centre": 1}, "free_energy_above_it_with_no_outer_waters_kJ_per_mol": {"ωB97M-V": 9.8, "PBE0-D3(BJ)": 6.4, "r²SCAN-D4": 3.2, "LC-ωPBE-D3(BJ)": 14.8}}], "B3LYP-D4_harmonic_wavenumbers_cm⁻¹": "63 96 101 120 156 169 182 193 202 207 226 232 267 279 297 325 338 364 368 403 407 414 438 462 480 503 509 546 564 606 629 720 745 760 839 866 889 914 938 976 1005 1031 1043 1067 1070 1122 1160 1200 1226 1247 1272 1285 1304 1314 1338 1354 1369 1396 1429 1437 1444 1451 1473 1479 1484 1570 1591 1693 3084 3085 3090 3091 3096 3150 3152 3153 3163 3163 3705 3718 3738 3740 3780 3796", "B3LYP-D4_atoms_Å": "Ga 0.000 0.000 0.000; N 1.906 -0.750 0.361; C 2.615 0.307 1.139; C 1.711 0.829 2.242; O 0.432 1.152 1.628; C 2.508 -0.991 -0.983; C 1.501 -1.688 -1.881; O 0.261 -0.931 -1.797; C 1.725 -2.010 1.138; C 0.264 -2.356 1.423; O -0.638 -1.541 0.967; O -0.002 -3.373 2.059; H 2.867 1.116 0.442; H 3.546 -0.089 1.572; H 2.134 1.742 2.682; H 1.540 0.085 3.032; H 3.419 -1.602 -0.895; H 2.778 -0.015 -1.404; H 1.301 -2.721 -1.564; H 1.850 -1.683 -2.921; H 2.171 -2.856 0.598; H 2.248 -1.939 2.102; O -1.880 0.534 -0.293; O 0.588 1.636 -1.032; H -2.546 0.198 0.335; H 0.417 2.503 -0.624; H -0.266 1.260 2.297; H -0.489 -1.437 -2.153; H 0.315 1.693 -1.964; H -2.072 1.477 -0.446", "forms_compared_with_outer_waters": {"about": "Each is from its own search, and as DFT left it. Their free energies are by ωB97M-V and the learned potential's vibrations, and are unsure by about 10 kJ/mol. ", "forms": [{"form": "[Ga(C₆H₁₂NO₄)(H₂O)₂]²⁺", "spin": "singlet", "shape": "octahedral", "donors": {"amine N of C₆H₁₂NO₄": 1, "alcohol OH of C₆H₁₂NO₄": 2, "carboxyl O of C₆H₁₂NO₄": 1, "H₂O": 2}, "the_ligands'_movable_protons_are_on": {"alcohol O, bound to the centre": 2}, "free_energy_kJ_per_mol": 0}, {"form": "[Ga(C₆H₁₂NO₄)(H₂O)₃]²⁺", "spin": "singlet", "shape": "octahedral", "donors": {"amine N of C₆H₁₂NO₄": 1, "alcohol OH of C₆H₁₂NO₄": 1, "carboxyl O of C₆H₁₂NO₄": 1, "H₂O": 3}, "the_ligands'_movable_protons_are_on": {"alcohol O": 1, "alcohol O, bound to the centre": 1}, "free_energy_kJ_per_mol": 22}]}, "its_clusters_with_outer_waters": [{"hydrogen_bonds_given_to_the_outer_waters": 6, "hydrogen_bonds_taken_from_them": 2, "ωB97M-V_charge_on_them_e": 0.61, "B3LYP-D4_bonds_to_the_centre_Å": {"carboxyl O of C₆H₁₂NO₄": [1.966], "alcohol OH of C₆H₁₂NO₄": [2.005, 2.05], "amine N of C₆H₁₂NO₄": [2.115], "H₂O": [1.943, 1.978]}, "ωB97M-V_chemical_potential_less_that_with_no_outer_waters_kJ_per_mol": -69.6}], "the_first_cluster's_B3LYP-D4_atoms_Å": "Ga 0.000 0.000 0.000; N 1.918 -0.802 0.392; C 2.651 0.303 1.063; C 1.786 0.891 2.170; O 0.467 1.135 1.642; C 2.457 -1.154 -0.949; C 1.381 -1.881 -1.749; O 0.136 -1.169 -1.623; C 1.747 -1.983 1.277; C 0.299 -2.201 1.708; O -0.599 -1.505 1.113; O 0.036 -3.029 2.594; H 2.864 1.067 0.305; H 3.605 -0.054 1.479; H 2.223 1.838 2.518; H 1.702 0.205 3.026; H 3.357 -1.782 -0.856; H 2.729 -0.218 -1.450; H 1.227 -2.907 -1.382; H 1.668 -1.926 -2.808; H 2.069 -2.897 0.758; H 2.374 -1.890 2.174; O -1.856 0.567 -0.101; O 0.621 1.541 -1.075; H -2.504 0.121 0.528; H 0.570 2.424 -0.609; H -0.228 1.051 2.379; H -0.269 -0.898 -2.530; H 0.202 1.701 -1.976; H -2.032 1.579 -0.088; O -0.956 -0.500 -3.819; H -1.885 -0.463 -3.489; H -0.699 0.451 -3.876; O -0.445 2.146 -3.403; H 0.063 2.882 -3.814; H -1.366 2.471 -3.269; O -1.270 0.877 3.542; H -2.041 1.441 3.375; H -1.629 -0.043 3.583; O -3.079 2.701 -2.822; H -3.389 1.766 -2.786; H -3.703 3.177 -3.390; O -4.785 -1.791 -0.901; H -4.440 -1.463 -0.040; H -5.749 -1.723 -0.827; O 0.298 3.966 -0.067; H 0.695 4.226 0.778; H 0.589 4.641 -0.740; O -2.319 3.082 -0.183; H -1.430 3.506 -0.147; H -2.612 3.141 -1.120; O -3.643 -0.641 1.415; H -4.271 -0.014 1.805; H -3.218 -1.098 2.182; O 1.050 4.260 -4.385; H 1.942 4.012 -4.678; H 0.662 4.731 -5.141; O -2.266 -1.717 3.544; H -2.672 -2.101 4.336; H -1.536 -2.325 3.280; O -3.289 -0.025 -2.435; H -3.956 -0.650 -2.068; H -2.715 0.152 -1.658; O 1.077 5.689 -1.983; H 1.058 5.231 -2.855; H 0.485 6.449 -2.084"}], "run_times": ["a search by a learned potential (OrbMol-v2, with a cheap continuum), with single points by B3LYP-D4 in C-PCM water in PySCF, 2 runs (3 to 22 atoms): 18 to 231 s each on 8 vCPUs (AMD EPYC).", "relaxation of the likeliest forms by B3LYP-D4 in C-PCM water, in PySCF, 3 runs (19 to 23 atoms): 225 to 383 s each on 8 vCPUs (AMD EPYC, Intel Xeon).", "a search by a learned potential (OrbMol-v2, with a cheap continuum), with single points and forces by B3LYP-D4 in C-PCM water in PySCF (22 atoms): 124 s on 8 vCPUs (Intel Xeon).", "relaxation of the likeliest forms by B3LYP-D4 in C-PCM water, in PySCF (3 atoms): 17 s on 4 vCPUs (AMD EPYC).", "vibrations by B3LYP-D4 in C-PCM water, in PySCF (3 atoms): 5 s on 4 vCPUs (AMD EPYC).", "def2-TZVPD single points in PySCF, in four functionals in SMD water, and in ωB97M-V also in C-PCM and a vacuum, 6 runs (3 to 23 atoms): 11 to 1,092 s each on 4 vCPUs (AMD EPYC, Intel Xeon).", "vibrations by B3LYP-D4 in C-PCM water, in PySCF, 3 runs (19 to 30 atoms): 291 to 1,634 s each on 16 vCPUs (AMD EPYC, Intel Xeon).", "a search of outer waters by a learned potential (OrbMol-v2, with a cheap continuum), 8 runs (55 to 69 atoms): 715 to 2,126 s each on 32 vCPUs (AMD EPYC, Intel Xeon).", "relaxation with outer waters by B3LYP-D4 in C-PCM water, in PySCF, 6 runs (55 to 59 atoms): 715 to 1,177 s each on 16 vCPUs (AMD EPYC, Intel Xeon).", "vibrations with outer waters by B3LYP-D4 in C-PCM water, in PySCF, 16 runs (55 to 66 atoms): 1,542 to 4,500 s each on 32 vCPUs (AMD EPYC, Intel Xeon).", "def2-TZVPD single points in PySCF, in three functionals in SMD water, 3 runs (55 atoms): 912 to 1,044 s each on 16 vCPUs (AMD EPYC).", "a search by a learned potential (OrbMol-v2, with a cheap continuum), with single points by B3LYP-D4 in C-PCM water in PySCF (23 atoms): 289 s on 16 vCPUs (AMD EPYC).", "a search by a learned potential (OrbMol-v2, with a cheap continuum), with single points and forces by B3LYP-D4 in C-PCM water in PySCF, 2 runs (23 to 39 atoms): 237 to 945 s each on 16 vCPUs (AMD EPYC, Intel Xeon).", "def2-TZVPD single points in PySCF, in three functionals in SMD water, 5 runs (59 to 69 atoms): 695 to 1,532 s each on 32 vCPUs (AMD EPYC, Intel Xeon).", "relaxation of the likeliest forms by B3LYP-D4 in C-PCM water, in PySCF (39 atoms): 1,047 s on 16 vCPUs (AMD EPYC).", "def2-TZVPD single points in PySCF, in four functionals in SMD water, and in ωB97M-V also in C-PCM and a vacuum, 4 runs (30 to 36 atoms): 986 to 1,624 s each on 8 vCPUs (AMD EPYC, Intel Xeon).", "vibrations by B3LYP-D4 in C-PCM water, in PySCF (33 atoms): 1,464 s on 32 vCPUs (AMD EPYC).", "relaxation with outer waters by B3LYP-D4 in C-PCM water, in PySCF, 2 runs (66 to 69 atoms): 1,132 to 1,515 s each on 32 vCPUs (AMD EPYC)."]}